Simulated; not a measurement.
{"material": "amorphous HfTiO₄ on Si", "family": "amorphous insulators on silicon, germanium and other cubic channels", "design": {"channel": "Si", "host": "Ti", "guest": "Hf", "share": 0.5, "nitrogen": 0}, "what": "one periodic stack of amorphous HfTiO₄ and Si(001), with two interfaces", "formula": "Hf19Ti19O92Si88", "method": "A stack is periodic, with two abrupt interfaces on Si(001), and has no native oxide, interlayer, hydrogen or fixed charge. The insulator has just enough extra anions to take the electrons of the faces' cut bonds. The insulator was melted and quenched between the faces by the learned potential PET-MAD, with every mass set to 25 u, under restraints that keep the channel whole, its back bonds free of anions, the anions apart and the film unpolarised. Then r²SCAN relaxed it for up to about eight steps at one k-point, with the channel's inner planes held, and lined up the two sides by the potentials at their atoms. The insulator's edges are medians over 6 cells of the glass alone, which PET-MAD quenched and r²SCAN relaxed. They are from PBE0 with 1/ε∞ of exact exchange, in one snapshot of PET-MAD's zero-point and 300 K vibrations. The channel's edges are HSE06's at r²SCAN's lattice, with the valence edge raised as spin–orbit coupling raises r²SCAN's. The code is our DFT code, but for the channel's lattice and spin–orbit shift and the glass's ε∞, which are VASP's.", "check_against_measurements": {"summary": "This method failed its check, against internal photoemission from one group on 12 channels and photoemission from seven groups on silicon. Between channels, a change in the insulator's conduction edge over the channel's valence edge was 0.68 eV off (root mean square), where 0.5 was allowed and predicting no change gives 0.70. A change of insulator was 0.69 eV off for electrons, against 0.64, and 0.87 for holes, against 0.92. Without silica, both were about twice as far off as predicting no change. Against internal photoemission, the conduction edges of insulators other than silica lay 0.5 eV too low on silicon, on average, and 0.5 eV too high on germanium. Barriers for holes were 0.7 eV too high on average, and Al₂O₃'s and HfO₂'s on silicon 0.9 to 2.3 eV too high. Nine of the alloy channels weren't compared, SiGe among them. The channel's gap, which the barrier for electrons subtracts, is unchecked, as are the density, the permittivity and the bonds.", "properties": {}}, "caveats": ["The potential feels no long-range field, and it sets where the ions near the interface end up, and so the interface's dipole. Melting eight pairs again in r²SCAN moved their mean barriers by up to 0.7 eV, and the standard errors leave that out.", "A stack has a gap if r²SCAN gives it over 0.3 eV at its one k-point. The others are averaged in, and the mean is unsound if they are the majority.", "By our own rule, a cell is partly crystallised if its cations' strongest Bragg peak is over half a perfect crystal's. Glassy ones have 0.15 to 0.4 of it, and some lie between.", "The hybrid's gaps of these glasses can miss those of real films by about 2 eV either way. Silica's is 9.9 eV against a measured 8.9 (Afanas'ev and Stesmans, 2000)."], "against_photoemission": "This very pair wasn't compared. In the check's Al₂Hf₂O₇ on Si, the insulator's conduction edge over the channel's valence edge is 0.76 eV below one group's measured value, and the barrier for holes is 1.77 eV above one group's measured value. In the check's HfO₂ on Si, the insulator's conduction edge over the channel's valence edge is 0.65 eV below the median of 3 series of measurements (whose values span 0.1 eV), and the barrier for holes is 1.12 eV above the median of 6 series of measurements (whose values span 0.6 eV). In the check's Hf₀.₇Si₀.₃O₂ on Si, the insulator's conduction edge over the channel's valence edge is 0.37 eV below the median of 2 series of measurements (whose values span 0.5 eV), and the barrier for holes is 1.20 eV above the median of 2 series of measurements (whose values span 0.6 eV). In the check's Hf₀.₉Si₀.₁O₂ on Si, the insulator's conduction edge over the channel's valence edge is 0.25 eV below one group's measured value, and the barrier for holes is 0.63 eV above one group's measured value. In the check's TiO₂ on Si, the barrier for holes is 1.13 eV above one group's measured value. This design may miss by another amount.", "this_stack": {"electron_barrier_ev": null, "hole_barrier_ev": null, "r2scan_gap_at_one_k_point_ev": 0.128}, "mean_of_all_stacks": {"electron_barrier_ev": null, "hole_barrier_ev": null, "percent_with_a_gap": 40.0}, "partly_crystallised": false, "strongest_bragg_peak_of_the_cations": 0.222, "mean_atom_of_the_channel_faces": {"bonds_to_insulator_anions": 2.0, "bonds_to_insulator_cations": 0.0, "bonds_along_the_face": 0.0, "share_with_under_four_bonds": 0.0}, "largest_force_left_ev_angstrom": 0.057, "quench_ps": 14.1, "structure_from_learned_potential": {"lattice_angstrom": [[10.88, 0.0, 0.0], [0.0, 10.88, 0.0], [0.0, 0.0, 30.159]], "sites_fractional": [["Si", 0.0222, 0.0282, 0.4575], ["Si", 0.2389, 0.2332, 0.4544], ["Si", 0.0197, 0.5309, 0.4553], ["Si", 0.2364, 0.7248, 0.4523], ["Si", 0.5247, 0.032, 0.4469], ["Si", 0.7316, 0.2348, 0.4481], ["Si", 0.5325, 0.5158, 0.45], ["Si", 0.7216, 0.7415, 0.452], ["Si", 0.1259, 0.38, 0.411], ["Si", 0.3759, 0.1335, 0.4051], ["Si", 0.1266, 0.8775, 0.4113], ["Si", 0.3779, 0.6188, 0.4072], ["Si", 0.6326, 0.3787, 0.4025], ["Si", 0.8793, 0.1237, 0.4078], ["Si", 0.6227, 0.8791, 0.4042], ["Si", 0.8756, 0.6346, 0.4094], ["Si", 0.0021, 0.2537, 0.3631], ["Si", 0.2507, 0.9999, 0.3626], ["Si", 0.0018, 0.7558, 0.3631], ["Si", 0.2501, 0.4975, 0.3621], ["Si", 0.5014, 0.255, 0.3599], ["Si", 0.7543, 0.0009, 0.361], ["Si", 0.4971, 0.7498, 0.3611], ["Si", 0.7585, 0.5064, 0.3608], ["Si", 0.125, 0.125, 0.3156], ["Si", 0.375, 0.375, 0.3156], ["Si", 0.125, 0.625, 0.3156], ["Si", 0.375, 0.875, 0.3156], ["Si", 0.625, 0.125, 0.3156], ["Si", 0.875, 0.375, 0.3156], ["Si", 0.625, 0.625, 0.3156], ["Si", 0.875, 0.875, 0.3156], ["Si", 0.0, 0.0, 0.2706], ["Si", 0.25, 0.25, 0.2706], ["Si", 0.0, 0.5, 0.2706], ["Si", 0.25, 0.75, 0.2706], ["Si", 0.5, 0.0, 0.2706], ["Si", 0.75, 0.25, 0.2706], ["Si", 0.5, 0.5, 0.2706], ["Si", 0.75, 0.75, 0.2706], ["Si", 0.125, 0.375, 0.2255], ["Si", 0.375, 0.125, 0.2255], ["Si", 0.125, 0.875, 0.2255], ["Si", 0.375, 0.625, 0.2255], ["Si", 0.625, 0.375, 0.2255], ["Si", 0.875, 0.125, 0.2255], ["Si", 0.625, 0.875, 0.2255], ["Si", 0.875, 0.625, 0.2255], ["Si", 0.0, 0.25, 0.1804], ["Si", 0.25, 0.0, 0.1804], ["Si", 0.0, 0.75, 0.1804], ["Si", 0.25, 0.5, 0.1804], ["Si", 0.5, 0.25, 0.1804], ["Si", 0.75, 0.0, 0.1804], ["Si", 0.5, 0.75, 0.1804], ["Si", 0.75, 0.5, 0.1804], ["Si", 0.125, 0.125, 0.1353], ["Si", 0.375, 0.375, 0.1353], ["Si", 0.125, 0.625, 0.1353], ["Si", 0.375, 0.875, 0.1353], ["Si", 0.625, 0.125, 0.1353], ["Si", 0.875, 0.375, 0.1353], ["Si", 0.625, 0.625, 0.1353], ["Si", 0.875, 0.875, 0.1353], ["Si", 0.9963, 0.9965, 0.0893], ["Si", 0.2512, 0.251, 0.0919], ["Si", 0.9976, 0.5026, 0.0897], ["Si", 0.2495, 0.7559, 0.0879], ["Si", 0.4981, 0.9979, 0.0894], ["Si", 0.7426, 0.2522, 0.0902], ["Si", 0.5043, 0.4965, 0.0888], ["Si", 0.7509, 0.7474, 0.0865], ["Si", 0.1338, 0.3806, 0.048], ["Si", 0.3589, 0.117, 0.0463], ["Si", 0.1145, 0.8755, 0.0397], ["Si", 0.3865, 0.6307, 0.0461], ["Si", 0.616, 0.3642, 0.0395], ["Si", 0.8643, 0.1219, 0.0473], ["Si", 0.6283, 0.8813, 0.0426], ["Si", 0.8671, 0.6096, 0.039], ["Si", 0.0016, 0.2486, 0.0115], ["Si", 0.2012, 0.041, 0.9975], ["Si", 0.0141, 0.7177, 0.9971], ["Si", 0.2404, 0.5275, 0.0034], ["Si", 0.4853, 0.2198, 0.9969], ["Si", 0.7179, 0.0366, 0.9955], ["Si", 0.5062, 0.7568, 0.9976], ["Si", 0.7848, 0.4344, 0.9938], ["O", 0.1278, 0.6299, 0.468], ["O", 0.4014, 0.2173, 0.8612], ["O", 0.296, 0.2646, 0.503], ["Ti", 0.7547, 0.8329, 0.5588], ["O", 0.3147, 0.0087, 0.8686], ["O", 0.9332, 0.2582, 0.572], ["O", 0.3541, 0.2016, 0.621], ["O", 0.5846, 0.719, 0.8175], ["Ti", 0.0974, 0.4019, 0.8527], ["O", 0.3286, 0.4931, 0.7761], ["O", 0.0877, 0.5332, 0.8023], ["O", 0.9838, 0.5104, 0.7294], ["Hf", 0.6129, 0.7475, 0.8932], ["O", 0.7632, 0.0103, 0.9456], ["Ti", 0.7744, 0.2587, 0.714], ["O", 0.1312, 0.1306, 0.4611], ["O", 0.905, 0.7026, 0.6705], ["O", 0.1265, 0.6186, 0.9911], ["O", 0.1261, 0.1371, 0.7143], ["O", 0.6987, 0.4099, 0.7176], ["O", 0.4995, 0.431, 0.8881], ["O", 0.8857, 0.3407, 0.6748], ["O", 0.3091, 0.7663, 0.497], ["O", 0.8136, 0.9889, 0.5838], ["O", 0.9091, 0.2339, 0.7572], ["Ti", 0.6954, 0.5876, 0.8144], ["O", 0.9044, 0.3422, 0.9857], ["Ti", 0.0547, 0.9949, 0.6682], ["O", 0.3049, 0.324, 0.7087], ["O", 0.167, 0.9022, 0.7032], ["O", 0.5306, 0.9177, 0.9033], ["Hf", 0.4114, 0.3768, 0.8209], ["O", 0.5105, 0.64, 0.7275], ["O", 0.3919, 0.8325, 0.9757], ["O", 0.5016, 0.4358, 0.4935], ["O", 0.6881, 0.5834, 0.8768], ["O", 0.941, 0.5074, 0.6136], ["Ti", 0.2734, 0.2291, 0.5629], ["Hf", 0.3177, 0.3874, 0.6419], ["O", 0.0438, 0.9127, 0.6145], ["Hf", 0.3304, 0.1519, 0.7296], ["O", 0.7805, 0.2979, 0.4933], ["O", 0.378, 0.9031, 0.5795], ["Hf", 0.0221, 0.3331, 0.6295], ["O", 0.1758, 0.2701, 0.8913], ["O", 0.0322, 0.8084, 0.8521], ["O", 0.6908, 0.1819, 0.7636], ["Ti", 0.5424, 0.3946, 0.5514], ["O", 0.7274, 0.4371, 0.9438], ["Hf", 0.1621, 0.8879, 0.7695], ["O", 0.0975, 0.1506, 0.9868], ["O", 0.0465, 0.5254, 0.8881], ["Ti", 0.3702, 0.5374, 0.9033], ["O", 0.8848, 0.7384, 0.5665], ["Hf", 0.8363, 0.5227, 0.6854], ["O", 0.5732, 0.2416, 0.5726], ["O", 0.6963, 0.8227, 0.622], ["Ti", 0.2958, 0.1723, 0.9071], ["Hf", 0.6035, 0.0206, 0.7512], ["O", 0.7511, 0.8605, 0.8719], ["O", 0.9717, 0.7472, 0.9462], ["Ti", 0.6704, 0.4064, 0.8888], ["O", 0.1573, 0.3075, 0.7847], ["Ti", 0.737, 0.9814, 0.6429], ["O", 0.8937, 0.9579, 0.6834], ["Ti", 0.4274, 0.8504, 0.5273], ["O", 0.2809, 0.4692, 0.8594], ["Hf", 0.994, 0.0635, 0.5713], ["O", 0.5406, 0.4967, 0.8037], ["O", 0.9752, 0.0055, 0.5079], ["Ti", 0.4046, 0.0738, 0.8209], ["Hf", 0.3441, 0.8674, 0.9137], ["O", 0.1425, 0.4268, 0.6687], ["Hf", 0.8144, 0.8116, 0.7202], ["O", 0.0146, 0.0069, 0.7912], ["O", 0.2918, 0.7809, 0.7933], ["O", 0.7568, 0.904, 0.7743], ["O", 0.7868, 0.6348, 0.7428], ["O", 0.0303, 0.1411, 0.6359], ["Hf", 0.8472, 0.3979, 0.5408], ["O", 0.5958, 0.7035, 0.9582], ["O", 0.5711, 0.0433, 0.8261], ["Ti", 0.9627, 0.6204, 0.7775], ["O", 0.254, 0.0189, 0.9467], ["O", 0.4695, 0.9777, 0.4929], ["Hf", 0.8094, 0.2389, 0.8194], ["O", 0.5116, 0.3618, 0.6613], ["O", 0.1703, 0.1068, 0.5589], ["O", 0.9701, 0.2988, 0.8422], ["O", 0.6284, 0.1322, 0.4618], ["O", 0.4307, 0.9854, 0.7646], ["Ti", 0.2877, 0.6918, 0.6694], ["Hf", 0.8856, 0.8915, 0.8239], ["O", 0.6727, 0.577, 0.6569], ["O", 0.3091, 0.4957, 0.9564], ["O", 0.402, 0.4212, 0.5807], ["O", 0.9848, 0.7881, 0.761], ["O", 0.4155, 0.8039, 0.6598], ["Hf", 0.1741, 0.4566, 0.7383], ["O", 0.2128, 0.7355, 0.9095], ["Hf", 0.4256, 0.6543, 0.7832], ["O", 0.5741, 0.0123, 0.6214], ["Ti", 0.5108, 0.8545, 0.6153], ["O", 0.388, 0.5555, 0.6594], ["O", 0.6243, 0.6304, 0.4644], ["O", 0.42, 0.2249, 0.7812], ["Ti", 0.5533, 0.5156, 0.6878], ["O", 0.7181, 0.1554, 0.6676], ["O", 0.8287, 0.0644, 0.8446], ["O", 0.4902, 0.1154, 0.6993], ["O", 0.2334, 0.0646, 0.7836], ["Ti", 0.0584, 0.6978, 0.8963], ["O", 0.7533, 0.8164, 0.4974], ["O", 0.3985, 0.235, 0.9528], ["Ti", 0.0703, 0.1657, 0.7697], ["O", 0.5683, 0.7893, 0.556], ["O", 0.179, 0.3432, 0.591], ["Hf", 0.68, 0.0353, 0.8862], ["O", 0.6918, 0.2342, 0.879], ["O", 0.8532, 0.6618, 0.8215], ["Hf", 0.5374, 0.193, 0.6365], ["O", 0.7475, 0.4137, 0.8284], ["O", 0.6016, 0.13, 0.9843], ["O", 0.6663, 0.9121, 0.6986], ["O", 0.692, 0.469, 0.5614], ["O", 0.1764, 0.6828, 0.6252], ["O", 0.2182, 0.639, 0.7202], ["O", 0.4302, 0.6935, 0.8877], ["Hf", 0.9975, 0.6905, 0.6151], ["O", 0.9597, 0.4903, 0.5024]]}, "structure_after_r2scan": {"lattice_angstrom": [[10.88, 0.0, 0.0], [0.0, 10.88, 0.0], [0.0, 0.0, 30.159]], "sites_fractional": [["Si", 0.0252, 0.0281, 0.4558], ["Si", 0.2399, 0.2332, 0.4528], ["Si", 0.0239, 0.531, 0.4536], ["Si", 0.2397, 0.7242, 0.4516], ["Si", 0.5255, 0.0307, 0.4463], ["Si", 0.732, 0.232, 0.4461], ["Si", 0.5351, 0.5163, 0.4488], ["Si", 0.724, 0.7404, 0.451], ["Si", 0.1278, 0.38, 0.4102], ["Si", 0.3766, 0.132, 0.4049], ["Si", 0.1295, 0.8771, 0.4113], ["Si", 0.3794, 0.6182, 0.4069], ["Si", 0.6336, 0.3784, 0.402], ["Si", 0.881, 0.1223, 0.4071], ["Si", 0.6236, 0.8782, 0.4041], ["Si", 0.8774, 0.6337, 0.4091], ["Si", 0.0028, 0.2535, 0.3625], ["Si", 0.251, 0.9998, 0.3621], ["Si", 0.003, 0.756, 0.3627], ["Si", 0.2511, 0.4982, 0.3614], ["Si", 0.5016, 0.2546, 0.3596], ["Si", 0.7542, 0.0008, 0.3606], ["Si", 0.4978, 0.7496, 0.3608], ["Si", 0.759, 0.5064, 0.3603], ["Si", 0.125, 0.125, 0.3156], ["Si", 0.375, 0.375, 0.3156], ["Si", 0.125, 0.625, 0.3156], ["Si", 0.375, 0.875, 0.3156], ["Si", 0.625, 0.125, 0.3156], ["Si", 0.875, 0.375, 0.3156], ["Si", 0.625, 0.625, 0.3156], ["Si", 0.875, 0.875, 0.3156], ["Si", 0.0, 0.0, 0.2706], ["Si", 0.25, 0.25, 0.2706], ["Si", 0.0, 0.5, 0.2706], ["Si", 0.25, 0.75, 0.2706], ["Si", 0.5, 0.0, 0.2706], ["Si", 0.75, 0.25, 0.2706], ["Si", 0.5, 0.5, 0.2706], ["Si", 0.75, 0.75, 0.2706], ["Si", 0.125, 0.375, 0.2255], ["Si", 0.375, 0.125, 0.2255], ["Si", 0.125, 0.875, 0.2255], ["Si", 0.375, 0.625, 0.2255], ["Si", 0.625, 0.375, 0.2255], ["Si", 0.875, 0.125, 0.2255], ["Si", 0.625, 0.875, 0.2255], ["Si", 0.875, 0.625, 0.2255], ["Si", 0.0, 0.25, 0.1804], ["Si", 0.25, 0.0, 0.1804], ["Si", 0.0, 0.75, 0.1804], ["Si", 0.25, 0.5, 0.1804], ["Si", 0.5, 0.25, 0.1804], ["Si", 0.75, 0.0, 0.1804], ["Si", 0.5, 0.75, 0.1804], ["Si", 0.75, 0.5, 0.1804], ["Si", 0.125, 0.125, 0.1353], ["Si", 0.375, 0.375, 0.1353], ["Si", 0.125, 0.625, 0.1353], ["Si", 0.375, 0.875, 0.1353], ["Si", 0.625, 0.125, 0.1353], ["Si", 0.875, 0.375, 0.1353], ["Si", 0.625, 0.625, 0.1353], ["Si", 0.875, 0.875, 0.1353], ["Si", 0.9964, 0.9963, 0.0895], ["Si", 0.2515, 0.2511, 0.0921], ["Si", 0.9982, 0.5019, 0.0903], ["Si", 0.2499, 0.7558, 0.0881], ["Si", 0.4977, 0.9983, 0.0897], ["Si", 0.7427, 0.2508, 0.0904], ["Si", 0.5039, 0.4967, 0.089], ["Si", 0.751, 0.7469, 0.0873], ["Si", 0.133, 0.3801, 0.0484], ["Si", 0.3587, 0.1171, 0.0463], ["Si", 0.1152, 0.8755, 0.0397], ["Si", 0.3852, 0.6298, 0.046], ["Si", 0.6154, 0.3633, 0.04], ["Si", 0.864, 0.1207, 0.0474], ["Si", 0.6286, 0.8807, 0.0434], ["Si", 0.8666, 0.6085, 0.0401], ["Si", 0.0009, 0.2486, 0.0123], ["Si", 0.2001, 0.0428, 0.9982], ["Si", 0.0133, 0.7163, 0.9991], ["Si", 0.2374, 0.5269, 0.0044], ["Si", 0.488, 0.2174, 0.9977], ["Si", 0.7186, 0.0333, 0.9967], ["Si", 0.5057, 0.7576, 0.999], ["Si", 0.7855, 0.4338, 0.9964], ["O", 0.1308, 0.63, 0.4677], ["O", 0.4087, 0.211, 0.8613], ["O", 0.3005, 0.2643, 0.5015], ["Ti", 0.7652, 0.8308, 0.5574], ["O", 0.3175, 0.0073, 0.8684], ["O", 0.9437, 0.2563, 0.5701], ["O", 0.3676, 0.1995, 0.6186], ["O", 0.574, 0.71, 0.8192], ["Ti", 0.0994, 0.4041, 0.8538], ["O", 0.3278, 0.4823, 0.7777], ["O", 0.0883, 0.5237, 0.8018], ["O", 0.999, 0.5137, 0.726], ["Hf", 0.6086, 0.7459, 0.8945], ["O", 0.7643, 0.0024, 0.9467], ["Ti", 0.7863, 0.2595, 0.7127], ["O", 0.1307, 0.1336, 0.462], ["O", 0.9218, 0.7096, 0.6671], ["O", 0.1258, 0.6183, 0.9894], ["O", 0.1324, 0.1338, 0.7128], ["O", 0.714, 0.4108, 0.7155], ["O", 0.5008, 0.4237, 0.8883], ["O", 0.9016, 0.3378, 0.6743], ["O", 0.3134, 0.7647, 0.4967], ["O", 0.825, 0.9869, 0.5832], ["O", 0.9164, 0.2327, 0.758], ["Ti", 0.6852, 0.5786, 0.8189], ["O", 0.9047, 0.3426, 0.986], ["Ti", 0.0674, 0.9936, 0.6658], ["O", 0.3161, 0.3203, 0.7074], ["O", 0.1736, 0.8986, 0.7027], ["O", 0.5304, 0.9166, 0.9033], ["Hf", 0.4141, 0.3702, 0.8219], ["O", 0.5208, 0.6303, 0.7262], ["O", 0.3932, 0.8358, 0.9767], ["O", 0.5066, 0.4358, 0.4928], ["O", 0.6854, 0.5795, 0.8793], ["O", 0.9562, 0.5107, 0.6151], ["Ti", 0.2828, 0.2226, 0.5607], ["Hf", 0.3306, 0.3844, 0.6399], ["O", 0.0553, 0.9082, 0.6124], ["Hf", 0.3405, 0.1483, 0.7286], ["O", 0.7821, 0.2946, 0.4917], ["O", 0.3859, 0.8999, 0.5792], ["Hf", 0.0337, 0.3328, 0.6272], ["O", 0.1814, 0.2686, 0.8905], ["O", 0.0156, 0.7933, 0.8536], ["O", 0.7, 0.1799, 0.7621], ["Ti", 0.5547, 0.3958, 0.5499], ["O", 0.7247, 0.436, 0.9463], ["Hf", 0.1673, 0.8854, 0.7685], ["O", 0.0966, 0.1514, 0.9868], ["O", 0.0484, 0.5237, 0.8898], ["Ti", 0.3731, 0.5306, 0.9052], ["O", 0.8953, 0.7371, 0.5649], ["Hf", 0.8531, 0.5258, 0.6805], ["O", 0.5895, 0.243, 0.5719], ["O", 0.7058, 0.8221, 0.6206], ["Ti", 0.3004, 0.1704, 0.9073], ["Hf", 0.6124, 0.0189, 0.7507], ["O", 0.7487, 0.8563, 0.8707], ["O", 0.9647, 0.7467, 0.9487], ["Ti", 0.6713, 0.3958, 0.892], ["O", 0.1626, 0.3005, 0.7826], ["Ti", 0.7479, 0.981, 0.6421], ["O", 0.9069, 0.9607, 0.6815], ["Ti", 0.4336, 0.8479, 0.5263], ["O", 0.2841, 0.4685, 0.8599], ["Hf", 0.0017, 0.0639, 0.569], ["O", 0.5394, 0.4891, 0.8017], ["O", 0.9787, 0.0043, 0.5068], ["Ti", 0.4101, 0.0688, 0.8206], ["Hf", 0.3423, 0.8691, 0.9154], ["O", 0.1554, 0.4214, 0.667], ["Hf", 0.8301, 0.8128, 0.7187], ["O", 0.0212, 0.0034, 0.7921], ["O", 0.2941, 0.7778, 0.793], ["O", 0.7635, 0.9, 0.7738], ["O", 0.8025, 0.638, 0.7349], ["O", 0.0446, 0.1397, 0.6338], ["Hf", 0.8532, 0.3926, 0.5376], ["O", 0.5955, 0.7044, 0.9593], ["O", 0.5771, 0.0408, 0.8253], ["Ti", 0.9658, 0.6144, 0.7759], ["O", 0.254, 0.021, 0.9471], ["O", 0.4704, 0.9791, 0.4933], ["Hf", 0.813, 0.236, 0.8199], ["O", 0.5233, 0.3581, 0.661], ["O", 0.1804, 0.1003, 0.5573], ["O", 0.9702, 0.3028, 0.8423], ["O", 0.6285, 0.1314, 0.4614], ["O", 0.4388, 0.9841, 0.7632], ["Ti", 0.3078, 0.686, 0.6685], ["Hf", 0.8859, 0.8951, 0.8243], ["O", 0.6866, 0.5736, 0.6533], ["O", 0.3059, 0.4905, 0.9572], ["O", 0.416, 0.4216, 0.5799], ["O", 0.9915, 0.7843, 0.7619], ["O", 0.431, 0.8015, 0.6595], ["Hf", 0.1819, 0.4491, 0.7369], ["O", 0.205, 0.7475, 0.9104], ["Hf", 0.4201, 0.6441, 0.7791], ["O", 0.5843, 0.0115, 0.6197], ["Ti", 0.5222, 0.8536, 0.6136], ["O", 0.4044, 0.5519, 0.6559], ["O", 0.6249, 0.6316, 0.4643], ["O", 0.4242, 0.221, 0.7812], ["Ti", 0.5695, 0.512, 0.6855], ["O", 0.7299, 0.1565, 0.6658], ["O", 0.8327, 0.064, 0.8461], ["O", 0.5, 0.1148, 0.6983], ["O", 0.24, 0.0598, 0.7822], ["Ti", 0.0536, 0.6964, 0.8999], ["O", 0.7593, 0.8152, 0.4964], ["O", 0.403, 0.2343, 0.9526], ["Ti", 0.0769, 0.1607, 0.7682], ["O", 0.5759, 0.7887, 0.555], ["O", 0.1917, 0.3392, 0.5892], ["Hf", 0.6819, 0.0304, 0.888], ["O", 0.6942, 0.2264, 0.8824], ["O", 0.8462, 0.6363, 0.8166], ["Hf", 0.5499, 0.1915, 0.6344], ["O", 0.7376, 0.4024, 0.8316], ["O", 0.6027, 0.1262, 0.984], ["O", 0.6801, 0.9145, 0.6976], ["O", 0.7037, 0.4715, 0.5596], ["O", 0.1921, 0.6801, 0.626], ["O", 0.2498, 0.6304, 0.7216], ["O", 0.4258, 0.6892, 0.8926], ["Hf", 0.0145, 0.6985, 0.6128], ["O", 0.9655, 0.4869, 0.5009]]}, "definitions": "The barrier for holes is the channel's valence edge less the insulator's, and that for electrons is the insulator's conduction edge less the channel's. By our own rule, the glass's valence edge passes over one filled level for every 20 anions, which in oxides usually puts it 0.2 to 0.7 eV under the highest, and with nitrogen can put it further. Its conduction edge passes over up to as many empty levels that are spread over fewer than ten atoms.", "notes_on_the_results": {"why_null": "Most of this design's stacks have no gap, so charge can cross their interfaces and pin the line-up. The mean barriers are left null, as are those of each stack with no gap."}, "run_times": ["r²SCAN and HSE06 on the channel's crystal in our DFT code (8 atoms): 26 s on 16 vCPUs (Intel Xeon).", "melt, quench and vibrations of the glass with PET-MAD, 6 runs (102 atoms): 2,140 to 2,190 s each on 4 vCPUs (AMD EPYC).", "r²SCAN relaxation of the glass in our DFT code, 6 runs (102 atoms): 198 to 529 s each on 16 vCPUs (AMD EPYC, Intel Xeon).", "levels of the glass in our DFT code, once with HSE06 and twice with dielectric-dependent PBE0, 6 runs (102 atoms): 435 to 1,007 s each on 16 vCPUs (AMD EPYC, Intel Xeon).", "melt and quench of the insulator on the channel with PET-MAD, 10 runs (218 atoms): 1,124 to 1,608 s each on 16 vCPUs (AMD EPYC).", "r²SCAN relaxation of the stack in our DFT code, 10 runs (218 atoms): 143 to 452 s each on 16 vCPUs (AMD EPYC)."]}